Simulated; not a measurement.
{"formula": "CsCaCuF6", "space_group": "Imma", "property": "band gap", "method": {"name": "HSE06, without phonons or spin–orbit coupling", "program": "dft", "known_error": "In our tests on 44 magnetic insulators of 3d metals, HSE06 missed the measured gap, mostly an edge of absorption, by 0.7 eV on average, and was usually too wide."}, "notes": ["Excitations within a partly filled d shell can absorb light far below this gap.", "Coordinates of k are in the reciprocal axes of the conventional cell.", "The remaining notes are on the crystal's structure and ground state.", "r²SCAN can choose the wrong magnetic order, or give one to a crystal that really has none."], "structure": {"cell": {"a": 7.486, "b": 7.795, "c": 10.149}, "sites": [["Cs", "4e", 0, 0.25, 0.6026], ["Ca", "4a", 0, 0, 0], ["Cu", "4c", 0.25, 0.25, 0.25], ["F", "4e", 0, 0.25, 0.2358], ["F", "4e", 0, 0.25, 0.8996], ["F", "16j", 0.2517, 0.0799, 0.1191]], "relaxed_in": "r²SCAN", "starting_structure": "a calculated one from the Alexandria database"}, "values": {"band_gap_eV": 3.76, "gap_type": "direct", "valence_top_at": "zone-boundary point k = (0.5, 0.5, 0)", "conduction_bottom_at": "zone-boundary point k = (0.5, 0.5, 0)", "least_direct_gap_eV": 3.76}, "ground_state": {"method": "r²SCAN", "program": "dft", "energy_above_hull_meV_per_atom": 5, "band_gap_eV": 1.62, "magnetic_order": "antiferromagnetic"}, "notes_on_the_results": {"notes": ["The conduction bands are as low at a point near k = (0.56, 0, 0), to within 0.01 eV."]}, "run_times": {"this_property": ["HSE06 single point with band energies (18 atoms, 3×3×3 k-mesh, bands at 7 k-points, spin-polarised): 52 s on 16 vCPUs (Intel Xeon)."]}}